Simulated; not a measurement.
{"formula": "Cs3PaSn2S6", "space_group": "C2/m", "property": "orbital make-up of the electronic states", "method": {"name": "r²SCAN+rVV10, with Löwdin's projections of the states", "program": "our DFT code", "known_error": "In our tests on 61 crystals, our DFT code and VASP agreed within 0.05 eV on a centre and 1 point on a share nine times in ten, but another choice of orbitals often changes a share by 10 to 60% of itself, and typically moves a centre by 0.1 eV, or by 0.3 for an early metal's d and 0.7 for a metal's p."}, "notes": ["Our DFT code projects the states on free atoms' orbitals, made orthogonal by Löwdin's method, and our own script averages over energy, so counts and shares are approximate.", "A shell's centre is the mean energy of the middle 80% of its filled states, over all its element's atoms, and its marks are the means around their 10% and 90% points. Its count includes its share of the bonds, so a formally empty shell has one too.", "Energies are from the valence-band top, and states are counted down to −12 eV, or −17 for Cs 5p, Pa 6d, Sn 5s, Sn 5p and S 3p. A shell may have gaps between its marks, so its centre is a mean and needn't be a level. Weight in a distant band can pull a mark far out, and the centre too.", "In reality the 5f states of Pa are much changed by spin–orbit coupling and by correlation, which are left out, so their figures are only a rough guide.", "The shares of the highest filled and the lowest empty state are means over any states that are degenerate with them. Those within 0.3 eV can differ, since a flatter band nearby can outweigh that state.", "The rest of the states lies in shells that aren't named, such as most elements' outer s, or in no orbital, as between the atoms. Most metals' empty p shells aren't projected on, so their neighbours' counts and shares take in part of that weight.", "The empty d shell of Cs isn't projected on, so the other atoms' shares take in part of that weight.", "The d shell of Pa is wide enough to take in part of the neighbours' states, so its weight in the filled states can be too high.", "These states are calculated without spin–orbit coupling, which would split Cs 5p and Sn 5p.", "The remaining notes are on the crystal's structure and ground state.", "Few compounds of Pa have been made, so a missing competing phase is likelier than usual.", "The gap in r²SCAN+rVV10 is typically 20 to 30% too narrow, by our tests.", "With spin–orbit coupling a gap in r²SCAN+rVV10 is usually too narrow, so it needn't be nearer the real one than the gap without."], "structure": {"cell": {"a": 7.319, "b": 12.618, "c": 8.192, "beta": 106.98}, "sites": [["Cs", "2a", 0, 0, 0], ["Cs", "4g", 0, 0.3221, 0], ["Pa", "2d", 0, 0.5, 0.5], ["Sn", "4h", 0, 0.1659, 0.5], ["S", "4i", 0.2568, 0, 0.6882], ["S", "8j", 0.2141, 0.3457, 0.682]], "relaxed_in": "r²SCAN+rVV10", "starting_structure": "a calculated one from the Alexandria database"}, "values": {"filled_shells": {"Cs 5p": {"electrons_per_atom": 6.0, "centre_eV": -8.93, "lower_mark_eV": -9.4, "upper_mark_eV": -8.6}, "Pa 6d": {"electrons_per_atom": 2.8, "centre_eV": null, "lower_mark_eV": null, "upper_mark_eV": -0.9}, "Pa 5f": {"electrons_per_atom": 1.6, "centre_eV": -1.64, "lower_mark_eV": -3.5, "upper_mark_eV": -0.3}, "Sn 5s": {"electrons_per_atom": 1.9, "centre_eV": -5.03, "lower_mark_eV": -8.1, "upper_mark_eV": -0.4}, "Sn 5p": {"electrons_per_atom": 1.6, "centre_eV": null, "lower_mark_eV": null, "upper_mark_eV": -2.3}, "S 3p": {"electrons_per_atom": 4.7, "centre_eV": -2.39, "lower_mark_eV": -4.3, "upper_mark_eV": -1.3}}, "shares_within_0.3_eV_of_the_valence_band_top_percent": {"S 3p": 51, "Sn 5s": 27, "Pa 5f": 15, "Pa 6d": 3, "Sn 5p": 1, "the rest": 3}, "shares_within_0.3_eV_of_the_conduction_band_bottom_percent": {"Pa 5f": 90, "Sn 5p": 5, "S 3p": 2, "the rest": 3}, "shares_of_the_highest_filled_state_percent": {"S 3p": 52, "Sn 5s": 26, "Pa 5f": 20, "the rest": 2}, "shares_of_the_lowest_empty_state_percent": {"Pa 5f": 84, "Sn 5p": 8, "S 3p": 1, "the rest": 7}}, "ground_state": {"method": "r²SCAN+rVV10", "program": "our DFT code", "energy_above_hull_meV_per_atom": 23, "magnetic_order": "none"}, "notes_on_the_results": {"notes": ["Part of Pa 6d lies far down, among the s bands, which pull its lower mark down to −12.4 eV, and can pull its centre too, which comes out at −4.71 eV, so neither is given as a value.", "Part of Sn 5p lies far down, among the s bands, which pull its lower mark down to −12.2 eV, and can pull its centre too, which comes out at −4.23 eV, so neither is given as a value.", "The highest energy at which Cs 5p holds most of the states is −8.52 eV, and the next band begins 1.70 eV above that."]}, "run_times": {"this_property": ["Our DFT code, r²SCAN+rVV10 single point with density of states (12 atoms, 4×4×4 k-mesh, 567-point k-mesh for the density of states): 73 s on 16 vCPUs (Intel Xeon)."]}}